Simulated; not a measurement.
{"formula": "RbAgNpBr6", "space_group": "P-31c", "property": "band gap", "method": {"name": "HSE06, without phonons or spin–orbit coupling", "program": "dft", "known_error": "We have no test on such magnets, and in our tests on four magnetic dioxides of actinides HSE06 missed the measured gap by 0.3 eV on average."}, "notes": ["Spin–orbit coupling, which is left out, splits a partly filled f shell, and may change this gap markedly.", "The remaining notes are on the crystal's structure and ground state.", "A partly filled 5f shell has several states in r²SCAN, and a calculation can end in one that is up to 0.1 eV per atom above the lowest, with another gap and another ranking of the magnetic orders.", "The ground state's moments on neptunium are the spins alone, without the orbital moments that spin–orbit coupling brings. The real moments on neptunium, and their order, may be quite different, or they may vanish.", "r²SCAN puts the filled 5f levels of neptunium too high and the empty ones too low, so the real gap may be much wider than r²SCAN's, as it was by 1.5 to 2 eV in our tests of three dioxides.", "r²SCAN+rVV10 can choose the wrong magnetic order, or give one to a crystal that really has none."], "caution": "The crystal's structure or ground state is in some doubt; see the notes after the results.", "values": {"band_gap_eV": 2.37, "gap_type": "direct", "valence_top_at": "Γ", "conduction_bottom_at": "Γ", "least_direct_gap_eV": 2.37, "band_gap_with_spin_orbit_eV": null}, "structure": {"cell": {"a": 7.132, "c": 15.228}, "sites": [["Rb", "2b", 0, 0, 0], ["Ag", "2c", "1/3", "2/3", 0.25], ["Np", "2d", "2/3", "1/3", 0.25], ["Br", "12i", 0.0094, 0.3637, 0.6427]], "relaxed_in": "r²SCAN+rVV10", "starting_structure": "a calculated one from the Alexandria database"}, "ground_state": {"method": "r²SCAN+rVV10", "program": "dft", "energy_above_hull_meV_per_atom": 37, "band_gap_eV": 1.18, "band_gap_with_spin_orbit_eV": 1.19, "magnetic_order": "ferromagnetic", "kind_of_order_is_decided_in_this_method": false}, "notes_on_the_results": {"notes": ["Both edges belong to the majority spin.", "HSE06 with spin–orbit coupling isn't set up here for magnets. The change that the coupling makes in r²SCAN+rVV10 would leave a gap of 2.37 eV, but what it does to this partly filled shell there needn't hold in HSE06.", "The remaining notes are on the crystal's structure and ground state.", "The magnetic order is undecided, since the lowest states are too close to rank with confidence.", "The gap depends on the order: in r²SCAN+rVV10 and on the same k-points, another state, with opposed spins and no net moment, has a gap that is 0.09 eV wider."]}, "run_times": {"this_property": ["HSE06 single point with band energies (18 atoms, 12 k-points, bands at 2 k-points, spin-polarised): 4.7 min on 16 vCPUs (Intel Xeon).", "HSE06 single point with band energies (18 atoms, 12 k-points, bands at 2 k-points, spin-polarised): 3.7 min on 32 vCPUs (Intel Xeon).", "PBEsol+U single point, 3 runs (18 atoms, 4 k-points, spin-polarised): 17 s to 2.6 min each on 4 vCPUs (Intel Xeon), summing to 3.4 min.", "PBEsol+U search for the lowest filling of the orbitals (18 atoms, 4 k-points, spin-polarised, light settings): 3.8 min on 4 vCPUs (Intel Xeon).", "Together these used 3.7 vCPU-hours."]}}